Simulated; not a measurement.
{"formula": "Ca3P3N7", "space_group": "P2/c", "property": "electric field gradients and quadrupole couplings", "method": {"name": "r²SCAN", "program": "dft", "known_error": "In our tests on 74 crystals, 83 quadrupole couplings of various elements lay typically 10% from the measured ones, and within 25% four times in five, though small ones can be far off."}, "notes": ["The gradients are for atoms at rest. Vzz is the tensor's principal value of largest size. A coupling is the size of eQVzz/h, for the isotope's tabulated quadrupole moment Q (Stone, IAEA, INDC(NDS)-0833, 2021). A site's number counts its element's sites in the structure's order.", "The remaining notes are on the crystal's structure and ground state.", "The gap in r²SCAN is typically 20 to 30% too narrow, by our tests."], "caution": "Some of these results are doubtful; see the notes after them.", "structure": {"cell": {"a": 6.635, "b": 7.141, "c": 7.005, "beta": 104.67}, "sites": [["Ca", "2e", 0, 0.0276, 0.25], ["Ca", "4g", 0.2328, 0.4011, 0.935], ["P", "2f", 0.5, 0.1419, 0.25], ["P", "4g", 0.3197, 0.2102, 0.5754], ["N", "2f", 0.5, 0.6954, 0.25], ["N", "4g", 0.0969, 0.2886, 0.5728], ["N", "4g", 0.3192, 0.0196, 0.0976], ["N", "4g", 0.3791, 0.2805, 0.3684]], "relaxed_in": "r²SCAN", "starting_structure": "a guess, made by putting other elements into another crystal's structure, and relaxing or resizing it with learned potentials"}, "values": {"sites": {"Ca1": {"Vzz_1e21_V_per_m2": -2.37, "asymmetry": 0.96, "isotope": "43Ca", "quadrupole_coupling_size_MHz": 2.34, "highest_NQR_line_MHz": 0.451}, "Ca2": {"Vzz_1e21_V_per_m2": -4.5, "asymmetry": 0.73, "isotope": "43Ca", "quadrupole_coupling_size_MHz": 4.43, "highest_NQR_line_MHz": 0.896}, "P1": {"Vzz_1e21_V_per_m2": 1.0, "asymmetry": 0.82}, "P2": {"Vzz_1e21_V_per_m2": -4.86, "asymmetry": 0.22}, "N1": {"Vzz_1e21_V_per_m2": 4.63, "asymmetry": 0.54, "Vzz_axis": "at 25° to its shortest bond (to P)", "isotope": "14N", "quadrupole_coupling_size_MHz": 2.29, "highest_NQR_line_MHz": 2.02}, "N2": {"Vzz_1e21_V_per_m2": 1.35, "asymmetry": 0.95, "Vzz_axis": "towards a neighbouring P", "isotope": "14N", "quadrupole_coupling_size_MHz": 0.668, "highest_NQR_line_MHz": 0.659}, "N3": {"Vzz_1e21_V_per_m2": 4.76, "asymmetry": 0.9, "Vzz_axis": "at 21° to its shortest bond (to P)", "isotope": "14N", "quadrupole_coupling_size_MHz": 2.35, "highest_NQR_line_MHz": 2.29}, "N4": {"Vzz_1e21_V_per_m2": 4.48, "asymmetry": 0.61, "Vzz_axis": "at 31° to its shortest bond (to P)", "isotope": "14N", "quadrupole_coupling_size_MHz": 2.21, "highest_NQR_line_MHz": 1.99}}}, "ground_state": {"method": "r²SCAN", "program": "dft", "energy_above_hull_meV_per_atom": 16, "magnetic_order": "none"}, "notes_on_the_results": {"notes": ["By Löwdin's projections, N1's p orbital along the axis of Vzz holds 1.33 electrons, and the two across it 1.61 each on average; N3's p orbital along the axis of Vzz holds 1.32 electrons, and the two across it 1.60 each on average; N4's p orbital along the axis of Vzz holds 1.31 electrons, and the two across it 1.59 each on average. These counts move charge from anions to cations, so they compare only between sites with like neighbours, and to about 0.03 electron. In our tests such counts followed large changes of a gradient, but not always those of about 10%.", "Where the asymmetry is near 1, Vzz's sign and axis say little."]}, "run_times": {"this_property": ["r²SCAN single point with electric field gradients (26 atoms, 126 k-points): 9 s on 16 vCPUs (AMD EPYC).", "r²SCAN single point (26 atoms, 126 k-points): 30 s on 16 vCPUs (Intel Xeon).", "Together these used 10 vCPU-minutes."]}}